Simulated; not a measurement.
{"formula": "CsAc(CO3)2", "space_group": "C2/c", "property": "refractive index and optical absorption", "method": {"name": "r²SCAN by independent particles, moved to HSE06's gap, without excitons, local fields, phonons or spin–orbit coupling", "program": "dft", "known_error": "In our tests on 54 crystals with direct gaps over 1.2 eV, it missed the refractive index measured below the gap by 3% on average, while Abbe numbers were about a quarter too high, and absorption near the edge was often only half the measured."}, "notes": ["Local fields, which are strong in a molecule or a molecular ion, would lower the index most along its bonds, and can halve the birefringence, though they hardly changed a carbonate's.", "The onsets share the error of HSE06's gap. In our tests on 19 crystals other than halides to which it gave over 6 eV, HSE06 missed the measured gap, mostly an edge of absorption, by 0.65 eV on average, and was usually too narrow.", "Coordinates of k are in the reciprocal axes of the conventional cell.", "The remaining notes are on the crystal's structure and ground state.", "The gap in r²SCAN is typically 20 to 30% too narrow, by our tests."], "values": {"refractive_index_at_long_wavelengths": 1.63, "electronic_permittivity": 2.66, "refractive_index_at_589_nm": 1.65, "refractive_index_at_589_nm_by_polarisation": {"at 22° from c": 1.59, "along b": 1.66, "at 45° from a": 1.69}, "birefringence_at_long_wavelengths": 0.096, "birefringence_at_589_nm": 0.101, "abbe_number": 63, "onset_of_direct_absorption_at_1_per_μm_eV": 7.02, "onset_above_band_gap_eV": 0.6, "onset_of_direct_absorption_at_10_per_μm_eV": 7.74, "direct_absorption_at_589_nm_per_μm": 0, "efficiency_of_an_ideal_solar_cell_0.5_μm_thick_by_direct_absorption_percent": 0.0}, "structure": {"cell": {"a": 9.439, "b": 10.039, "c": 7.656, "beta": 112.68}, "sites": [["Cs", "4e", 0, 0.1162, 0.25], ["Ac", "4e", 0, 0.6094, 0.25], ["C", "8f", 0.2269, 0.3853, 0.2545], ["O", "8f", 0.093, 0.3878, 0.1143], ["O", "8f", 0.1781, 0.2084, 0.7312], ["O", "8f", 0.2423, 0.0208, 0.623]], "relaxed_in": "r²SCAN", "starting_structure": "a calculated one from the Alexandria database"}, "ground_state": {"method": "r²SCAN", "program": "dft", "energy_above_hull_meV_per_atom": 0, "magnetic_order": "none"}, "notes_on_the_results": {"notes": ["Every transition is moved up by 1.22 eV, which makes the least direct gap 6.43 eV, as in HSE06. That is also its band gap, to within 0.02 eV.", "The transition across r²SCAN's least direct gap, at the zone-boundary point k = (0, 1, 0), is forbidden or nearly so: its Kane energy 2|p|²/m is under 0.01 eV. The first transition at that point whose mean Kane energy is 1 eV or more lies 1.05 eV higher.", "Direct absorption that is under 1 per μm, but can still matter in a thick piece, begins at the least direct gap of 6.43 eV.", "Some polarisation reaches 1 per μm at 6.97 eV, and at 7.30 eV all of them do, a spread of 0.33 eV. The first polarisation lies at 47° from a and the last at 23° from c, 88° apart. In between, the strongest absorption falls back to 1.9 per μm, at 7.15 eV.", "Up to 13 eV, the mean ε₂, smoothed by 0.1 eV, has a peak of 3.3 at 8.5 eV."]}, "run_times": {"this_property": ["HSE06 single point with band energies (20 atoms, 18 k-points, bands at 5 k-points): 27 s on 16 vCPUs (Intel Xeon).", "r²SCAN single point with independent-particle optics, 2 runs (20 atoms, 48 k-points): 68 s (1 k-point for the optics, 66 empty bands) and 17 min (92 empty bands, k·p interpolation between the k-points) on 4 vCPUs (Intel Xeon).", "Together these used 79 vCPU-minutes."]}}